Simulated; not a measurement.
{"formula": "GdSi", "space_group": "Pnma", "property": "surface energy and work function", "of": {"face": "(0 0 1)", "termination": "GdSi, with GdSi at 1.50 Å beneath it as cut"}, "method": {"name": "r²SCAN on a slab", "program": "dft", "known_error": "In our r²SCAN tests on four faces of Fe and Ni, work functions were 0.25 to 1.0 eV too low, and Fe's mean surface energy matched measurement; other magnets' are untested."}, "notes": ["The slab was started in the crystal's magnetic order, and no other was tried at the face.", "The surface stress is rough: in our test on one face of a metal, it went from 0.8 to 1.9 N/m with the mesh and the thickness.", "The moments are sizes, for each element's outermost atoms, however deep those lie. Each is within a sphere whose radius is about 0.4 of its atom's shortest bond, so a change in that bond at the face changes the value by that alone.", "The slab is bare and stoichiometric. A learned potential (PET-OMat, with Tb for Gd) chose its cut and starting positions, from which r²SCAN relaxed it. A reconstruction may have been missed, and no other thickness was tried.", "The remaining notes are on the crystal's structure and ground state.", "A real form can lie above another if it is made at high pressure or temperature. DFT can also misrank two forms, as r²SCAN puts rutile above anatase, and hcp Co above bcc.", "r²SCAN can choose the wrong magnetic order in a metal."], "caution": "The crystal's structure or ground state is in some doubt; see the notes after the results.", "values": {"surface_energy_J_per_m2": 1.29, "work_function_eV": 3.18, "tensile_surface_stress_averaged_over_directions_N_per_m": 0.4, "outer_atoms_move_out_from_slab_middle_A": {"Si": -0.18, "Gd": -0.07}, "moment_within_spheres_of_topmost_atoms_μB": {"Gd": 7.13}, "their_moment_within_spheres_in_the_crystal_μB": {"Gd": 7.18}}, "structure": {"cell": {"a": 8.016, "b": 3.869, "c": 5.76}, "sites": [["Gd", "4c", 0.1788, 0.25, 0.1143], ["Si", "4c", 0.037, 0.25, 0.6248]], "relaxed_in": "r²SCAN", "starting_structure": "a measured one from the Crystallography Open Database", "slab": {"atoms": 32, "thickness_A": 11.5, "surface_cell": {"a": 7.74, "b": 8.02, "gamma": 90.2}}}, "ground_state": {"method": "r²SCAN", "program": "dft", "energy_above_hull_meV_per_atom": 13, "magnetic_order": "antiferromagnetic", "kind_of_order_is_decided_in_this_method": false}, "notes_on_the_results": {"notes": ["The cut breaks 19.3 Gd–Gd (3.65 to 3.71 Å), 19.3 Gd–Si (3.04 to 3.18 Å) and 6.4 Si–Si (2.48 to 2.49 Å) bonds per nm², for the two new faces together.", "The remaining notes are on the crystal's structure and ground state.", "The crystal lies 13 meV per atom above another structure of this formula, one built by analogy with a form of YSi, in space group Cmcm.", "The magnetic order is undecided, since the lowest states are too close to rank with confidence."]}, "run_times": {"this_property": ["The learned potential PET-OMat, first guess at the structure, which DFT may not use (16 atoms): 11 s on 4 vCPUs (AMD EPYC).", "The learned potential PET-OMat, screening and relaxations of candidate slabs, 3 runs (at most 96 atoms): from 37 s (1 face) to 3.0 min (13 faces) on 16 vCPUs (AMD EPYC), summing to 4.7 min.", "r²SCAN relaxation in a fixed cell, 3 runs (32 atoms, spin-polarised, cell with vacuum): from 68 s (35 k-points, 4 steps) to 4.1 min (28 k-points, 5 steps) on 16 vCPUs, summing to 7.1 min.", "r²SCAN single point, 6 runs (spin-polarised): from 70 s (16 atoms, 588 k-points) to 2.7 min (32 atoms, 50 k-points, cell with vacuum) on 16 vCPUs (Intel Xeon), summing to 11 min.", "Together these used 6.0 vCPU-hours.", "These runs were for 3 cuts of its faces together."]}}